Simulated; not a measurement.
{"formula": "Ca4Fe9O17", "space_group": "C2", "property": "relaxed structure and formation energy", "method": {"name": "r²SCAN", "program": "dft", "known_error": "On oxides and halides in our tests, it missed measured formation enthalpies by 0.07 eV per atom and volumes by 1% on average. Its competing phases and elements may have used any of our builds. Put on one zero, their energies agreed within 0.13 meV per atom in nine of ten, but about one magnetic run in fifty ended in another state."}, "notes": ["A learned potential took the relaxation's first steps, and DFT finished it. No distortion of lower symmetry was looked for, except any that an order of spins or orbitals brings, so the crystal may be unstable against one.", "The hull is built from a list of measured and predicted phases of these elements, in the same method. Most of those were relaxed by a learned potential and then loosely by DFT, which in a few left the potential's cell as it was.", "In our tests the cohesive energies of 22 transition metals missed by 0.4 eV per atom on average, and a compound carries its elements' errors in proportion.", "The states at the Fermi level are averaged over about 0.1 eV.", "A label such as Ca1 counts that element's sites, in the structure's order.", "The formation energy is relative to fcc Ca, ferromagnetic bcc Fe and O₂ molecules.", "Our list of phases has no other structure of this formula, so none was compared.", "A non-collinear magnetic order, of which none was calculated, may be lower.", "Without a U, r²SCAN can turn an insulating oxide or halide with moments into a metal.", "r²SCAN can give a metal moments that are too large, or that the real one lacks, and can choose the wrong order."], "caution": "Some of these results are doubtful; see the notes after them.", "values": {"formation_energy_eV_per_atom": -2.102, "energy_above_hull_meV_per_atom": 15, "cohesive_energy_eV_per_atom": 5.39, "band_gap_eV": 0.0, "states_at_fermi_level_per_eV_per_atom": 0.18, "unenhanced_sommerfeld_coefficient_mJ_per_K2_per_mol_of_atoms": 0.42, "density_g_per_cm3": 4.45, "volume_Å3_per_atom": 11.62, "magnetic_order": "ferrimagnetic", "kind_of_order_is_decided_in_this_method": false, "net_moment_μB_per_formula_unit": 14.0, "dimensions_of_bonding": 3, "is_polar": true, "nearest_neighbours_Å": {"Fe–O": 1.86, "Ca–O": 2.26}, "neighbours": {"Ca1": "7 O (6 at 2.26 to 2.43 and 1 at 2.85 Å)", "Ca2": "7 O at 2.30 to 2.51 Å", "Fe1, Fe2 and Fe6": "6 O at 2.00 to 2.11 Å [FeO₆ octahedron, angles 86 to 97°]", "Fe3 and Fe5": "5 O at 1.94 to 2.03 Å [FeO₅ trigonal bipyramid]", "Fe4": "4 O (2 at 1.86, 1 at 1.87 and 1 at 1.89 Å) [FeO₄ tetrahedron]", "O1": "3 Fe (1 at 1.97 and 2 at 2.02 Å) and 2 Ca at 2.85 Å", "O2, O5 and O9": "2 Fe at 1.86 to 1.98 Å (116 to 118° apart) and 2 Ca at 2.26 to 2.33 Å", "O3": "4 Fe at 1.89 to 2.09 Å", "O4, O6 and O7": "3 Fe at 2.00 to 2.11 Å and 2 Ca at 2.40 to 2.47 Å", "O8": "3 Fe (1 at 1.96, 1 at 2.02 and 1 at 2.03 Å) and 1 Ca at 2.51 Å"}, "shortest_distances_of_other_pairs_Å": {"Fe–Fe": 2.96, "Ca–Fe": 2.96, "Ca–Ca": 3.45}, "lowest_mixture_of_other_formulas": [{"formula": "Ca2Fe2O5", "space_group": "Pnma", "share_of_atoms": 0.6, "formation_energy_eV_per_atom": -2.422, "structure_is_from": "the Materials Project"}, {"formula": "Fe3O4", "space_group": "Fd-3m", "share_of_atoms": 0.233, "formation_energy_eV_per_atom": -1.639, "structure_is_from": "the Materials Project"}, {"formula": "Fe2O3", "space_group": "R-3c", "share_of_atoms": 0.167, "formation_energy_eV_per_atom": -1.688, "structure_is_from": "the Materials Project"}], "energy_above_that_mixture_meV_per_atom": 15}, "structure": {"cell": {"a": 10.365, "b": 5.972, "c": 11.395, "beta": 98.68}, "sites": [["Ca", "4c", 0.0409, 0.0004, 0.7531], ["Ca", "4c", 0.207, 0.5, 0.7453], ["Fe", "2a", 0, 0.247, 0], ["Fe", "2a", 0, 0.7517, 0], ["Fe", "2b", 0, 0.6636, 0.5], ["Fe", "4c", 0.1287, 0.4993, 0.2701], ["Fe", "4c", 0.1675, 0.1677, 0.5003], ["Fe", "4c", 0.2485, 0.0045, 0.9915], ["O", "2b", 0, 0.994, 0.5], ["O", "4c", 0.0067, 0.6538, 0.6742], ["O", "4c", 0.0992, 0.5015, 0.1026], ["O", "4c", 0.1005, 0.9948, 0.0982], ["O", "4c", 0.1346, 0.2094, 0.3296], ["O", "4c", 0.1461, 0.2569, 0.9017], ["O", "4c", 0.1533, 0.7508, 0.9028], ["O", "4c", 0.1669, 0.5031, 0.5226], ["O", "4c", 0.2141, 0.1371, 0.671]], "relaxed_in": "r²SCAN", "before_relaxation": {"source": "a calculated one from the Materials Project", "space_group": "C2", "cell": {"a": 10.559, "b": 6.09, "c": 11.573, "beta": 98.65}, "sites": [["Ca", "4c", 0.0402, 0, 0.7493], ["Ca", "4c", 0.2062, 0.501, 0.7404], ["Fe", "2a", 0, 0.2495, 0], ["Fe", "2a", 0, 0.7528, 0], ["Fe", "2b", 0, 0.6595, 0.5], ["Fe", "4c", 0.1299, 0.5006, 0.2754], ["Fe", "4c", 0.1642, 0.1691, 0.5003], ["Fe", "4c", 0.2485, 0.0043, 0.9921], ["O", "2b", 0, 0.9904, 0.5], ["O", "4c", 0.0086, 0.6534, 0.6772], ["O", "4c", 0.0984, 0.5029, 0.0988], ["O", "4c", 0.0993, 0.9968, 0.0933], ["O", "4c", 0.1331, 0.2047, 0.3224], ["O", "4c", 0.1476, 0.2575, 0.9057], ["O", "4c", 0.1535, 0.752, 0.9053], ["O", "4c", 0.1693, 0.5064, 0.5204], ["O", "4c", 0.2121, 0.1425, 0.6781]]}}, "notes_on_the_results": {"notes": ["In r²SCAN+U the crystal comes out antiferromagnetic instead.", "Through its 7 O, Ca1 shares edges with 3 Ca and 6 Fe, and corners with 1 Ca and 6 Fe. Through its 7 O, Ca2 shares a face with 1 Fe, edges with 3 Ca and 3 Fe, and corners with 9 Fe. Through its 4 to 6 O, each Fe shares a face with 0 to 1 Ca, edges with 0 to 4 Ca and 0 to 6 Fe, and corners with 0 to 6 Ca and 1 to 8 Fe (Fe–O–Fe 116 to 125°).", "The relaxed crystal is itself among the listed phases, one from the Materials Project, and the Materials Project or the COD lists a sample in its space group.", "The magnetic order is undecided, since the lowest states are too close to rank with confidence.", "Its Fermi level lies about 0.3 eV above a gap of about 0.7 eV, with 1 electron between them for every 30 atoms."]}, "run_times": {"relaxation_and_ground_state": ["The learned potential PET-OMat, first guess at the structure, which DFT may not use (30 atoms): 15 s on 4 vCPUs (AMD EPYC).", "r²SCAN single point (30 atoms, 30 k-points, spin-polarised): 40 s on 4 vCPUs (AMD EPYC 9R45).", "r²SCAN single point (30 atoms, 288 k-points, spin-polarised): 6 s on one H100 GPU.", "r²SCAN relaxation (30 atoms, 108 k-points, spin-polarised, 5 steps): 65 s on 16 vCPUs (AMD EPYC).", "r²SCAN single point, 81 runs: from 26 s (30 atoms, 100 k-points, spin-polarised, light settings) to 4.9 min (30 atoms, 288 k-points, spin-polarised) on 16 vCPUs, summing to 95 min.", "r²SCAN relaxation, 5 runs (spin-polarised, 6 steps): from 1.8 min to 4.7 min (both of those: 30 atoms, 120 k-points) on 16 vCPUs (AMD EPYC), summing to 15 min.", "r²SCAN relaxation (30 atoms, 120 k-points, spin-polarised, 9 steps): 12 min on 16 vCPUs (AMD EPYC).", "r²SCAN single point with band energies, 2 runs (30 atoms, 288 k-points, spin-polarised): 2.1 min (bands at 18 k-points) and 5.0 min (bands at 202 k-points) on 16 vCPUs (AMD EPYC).", "Together these used 35 vCPU-hours and 6 s of an H100."]}}